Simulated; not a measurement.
{"series": "On amorphous HfOF₂, one Hf atom takes one CH₃ after another", "what_changes": "their number", "about": "These values are gathered from the members' own records, and the series may have further members that aren't given here. A pair of members is compared in the methods that have both. The methods disagree on it if two put it in opposite orders, each by more than any stated margin, and it's otherwise too close to tell if one is within that margin. Signs are counted likewise. A percentage is null where the mean size is within the margin. Agreement between methods doesn't show that they're right.", "quantities": [{"quantity": "the energy to take up the last ligand from its acid, in eV", "methods_and_checks": ["A model of a step in thermal atomic layer etching. Materials and reagents are varied systematically, so this pair needn't be a known or workable etch. Each value is the energy of its equation's right side less the left, so a large positive one is a very unfavourable step. What isn't in square brackets is a gas. Each gas is the one written molecule, though some would condense or form dimers, as those of Al and Ga do strongly. Plane-wave PAW DFT, with no zero-point terms. Learned potentials proposed the structures, r²SCAN+rVV10 converged them, and any other method is a single point on those. RPBE has no dispersion term, so can put a state that dispersion binds, as it does a large adsorbed molecule, far too high. This sort missed our check against the temperatures at which chlorosilanes and TiCl₄ begin to etch fluoride powders, which tests only an order. Over 17 cases, the energy of an atom's whole removal from one flat face in r²SCAN+rVV10 put 28 of 38 like pairs (74%) in the measured order, where the mark was 75% and chance gives 50%. Those cases rest on seven slabs, and no other ligand or sort of surface was tested. With two or more ligands on the atom, one search alone can miss a far lower form. "], "members": [{"member": "1", "note": "[surface] + CH₄ → [Hf with 1 CH₃] + HF. It starts from a rebuilt surface, 0.24 eV below the prepared one in r²SCAN+rVV10, in which the Hf atom has moved 2.1 Å and has 6 F and 1 O as neighbours. Its own record lists a doubt.", "r²SCAN+rVV10": 2.43, "HSE06-D3(BJ)": 2.29, "rev-vdW-DF2": 2.37, "RPBE": 2.41, "ωB97M-V": 2.35}, {"member": "2", "note": "[Hf with 1 CH₃] + CH₄ → [Hf with 2 CH₃] + HF. It starts from a rebuilt surface, 0.24 eV below the prepared one in r²SCAN+rVV10, in which the Hf atom has moved 2.1 Å and has 6 F and 1 O as neighbours. With 2 CH₃, a form with a ligand on a neighbouring atom may lie lower. With 2 CH₃, 1 of the surface's own F has gone to a new site, and that state's energy includes this, on which the methods can differ much. Its own record lists a doubt.", "r²SCAN+rVV10": 2.5, "HSE06-D3(BJ)": 2.29, "rev-vdW-DF2": 2.37, "ωB97M-V": 2.46}, {"member": "3", "note": "[Hf with 2 CH₃] + CH₄ → [Hf with 3 CH₃] + HF. It starts from a rebuilt surface, 0.24 eV below the prepared one in r²SCAN+rVV10, in which the Hf atom has moved 2.1 Å and has 6 F and 1 O as neighbours. With 2 CH₃, a form with a ligand on a neighbouring atom may lie lower. With 2 CH₃, 1 of the surface's own F has gone to a new site, and that state's energy includes this, on which the methods can differ much. With 3 CH₃, a form with a ligand on a neighbouring atom may lie lower. With 3 CH₃, 1 of the surface's own F has gone to a new site, and that state's energy includes this, on which the methods can differ much. Its own record lists a doubt.", "r²SCAN+rVV10": 2.58, "HSE06-D3(BJ)": 2.37, "rev-vdW-DF2": 2.46, "RPBE": 2.57, "ωB97M-V": 2.49}, {"member": "4", "note": "[Hf with 3 CH₃] + CH₄ → [Hf with 4 CH₃] + HF. It starts from a rebuilt surface, 0.24 eV below the prepared one in r²SCAN+rVV10, in which the Hf atom has moved 2.1 Å and has 6 F and 1 O as neighbours. With 3 CH₃, a form with a ligand on a neighbouring atom may lie lower. With 3 CH₃, 1 of the surface's own F has gone to a new site, and that state's energy includes this, on which the methods can differ much. With 4 CH₃, a form with a ligand on a neighbouring atom may lie lower. With 4 CH₃, 1 of the surface's own F has gone to a new site, and that state's energy includes this, on which the methods can differ much. With 4 CH₃, a ligand is mainly bonded to a neighbouring Hf atom. Its own record lists a doubt.", "r²SCAN+rVV10": 2.98, "HSE06-D3(BJ)": 2.77, "rev-vdW-DF2": 2.84, "RPBE": 2.86, "ωB97M-V": 2.9}]}, {"quantity": "the energy for the atom to leave with its ligands, in eV", "methods_and_checks": ["A model of a step in thermal atomic layer etching. Materials and reagents are varied systematically, so this pair needn't be a known or workable etch. Each value is the energy of its equation's right side less the left, so a large positive one is a very unfavourable step. What isn't in square brackets is a gas. Each gas is the one written molecule, though some would condense or form dimers, as those of Al and Ga do strongly. Plane-wave PAW DFT, with no zero-point terms. Learned potentials proposed the structures, r²SCAN+rVV10 converged them, and any other method is a single point on those. RPBE has no dispersion term, so can put a state that dispersion binds, as it does a large adsorbed molecule, far too high. This sort missed our check against the temperatures at which chlorosilanes and TiCl₄ begin to etch fluoride powders, which tests only an order. Over 17 cases, the energy of an atom's whole removal from one flat face in r²SCAN+rVV10 put 28 of 38 like pairs (74%) in the measured order, where the mark was 75% and chance gives 50%. Those cases rest on seven slabs, and no other ligand or sort of surface was tested. With two or more ligands on the atom, one search alone can miss a far lower form. "], "members": [{"member": "1", "note": "[Hf with 1 CH₃] → [vacancy] + HfF₃(CH₃). It starts from a rebuilt surface, 0.24 eV below the prepared one in r²SCAN+rVV10, in which the Hf atom has moved 2.1 Å and has 6 F and 1 O as neighbours. Its own record lists a doubt.", "r²SCAN+rVV10": 3.04, "HSE06-D3(BJ)": 2.5, "rev-vdW-DF2": 2.08, "RPBE": 0.01, "ωB97M-V": 3.14}, {"member": "2", "note": "[Hf with 2 CH₃] → [vacancy] + HfF₂(CH₃)₂. It starts from a rebuilt surface, 0.24 eV below the prepared one in r²SCAN+rVV10, in which the Hf atom has moved 2.1 Å and has 6 F and 1 O as neighbours. With 2 CH₃, a form with a ligand on a neighbouring atom may lie lower. With 2 CH₃, 1 of the surface's own F has gone to a new site, and that state's energy includes this, on which the methods can differ much. Its own record lists a doubt.", "r²SCAN+rVV10": 2.96, "HSE06-D3(BJ)": 2.52, "rev-vdW-DF2": 2.08, "RPBE": -0.2, "ωB97M-V": 3.03}, {"member": "3", "note": "[Hf with 3 CH₃] → [vacancy] + HfF(CH₃)₃. It starts from a rebuilt surface, 0.24 eV below the prepared one in r²SCAN+rVV10, in which the Hf atom has moved 2.1 Å and has 6 F and 1 O as neighbours. With 3 CH₃, a form with a ligand on a neighbouring atom may lie lower. With 3 CH₃, 1 of the surface's own F has gone to a new site, and that state's energy includes this, on which the methods can differ much. Its own record lists a doubt.", "r²SCAN+rVV10": 2.92, "HSE06-D3(BJ)": 2.55, "rev-vdW-DF2": 2.1, "ωB97M-V": 3.01}, {"member": "4", "note": "[Hf with 4 CH₃] → [vacancy] + Hf(CH₃)₄. It starts from a rebuilt surface, 0.24 eV below the prepared one in r²SCAN+rVV10, in which the Hf atom has moved 2.1 Å and has 6 F and 1 O as neighbours. With 4 CH₃, a form with a ligand on a neighbouring atom may lie lower. With 4 CH₃, 1 of the surface's own F has gone to a new site, and that state's energy includes this, on which the methods can differ much. With 4 CH₃, a ligand is mainly bonded to a neighbouring Hf atom. Its own record lists a doubt.", "HSE06-D3(BJ)": 2.27, "rev-vdW-DF2": 1.83, "RPBE": -0.62, "ωB97M-V": 2.67}]}, {"quantity": "the energy of the whole removal from this site, in eV", "methods_and_checks": ["A model of a step in thermal atomic layer etching. Materials and reagents are varied systematically, so this pair needn't be a known or workable etch. Each value is the energy of its equation's right side less the left, so a large positive one is a very unfavourable step. What isn't in square brackets is a gas. Each gas is the one written molecule, though some would condense or form dimers, as those of Al and Ga do strongly. Plane-wave PAW DFT, with no zero-point terms. Learned potentials proposed the structures, r²SCAN+rVV10 converged them, and any other method is a single point on those. RPBE has no dispersion term, so can put a state that dispersion binds, as it does a large adsorbed molecule, far too high. This sort missed our check against the temperatures at which chlorosilanes and TiCl₄ begin to etch fluoride powders, which tests only an order. Over 17 cases, the energy of an atom's whole removal from one flat face in r²SCAN+rVV10 put 28 of 38 like pairs (74%) in the measured order, where the mark was 75% and chance gives 50%. Those cases rest on seven slabs, and no other ligand or sort of surface was tested. With two or more ligands on the atom, one search alone can miss a far lower form. "], "members": [{"member": "1", "note": "[surface] + CH₄ → [vacancy] + HfF₃(CH₃) + HF. It starts from a rebuilt surface, 0.24 eV below the prepared one in r²SCAN+rVV10, in which the Hf atom has moved 2.1 Å and has 6 F and 1 O as neighbours. Its own record lists a doubt.", "r²SCAN+rVV10": 5.47, "HSE06-D3(BJ)": 4.79, "rev-vdW-DF2": 4.45, "ωB97M-V": 5.49}, {"member": "2", "note": "[surface] + 2 CH₄ → [vacancy] + HfF₂(CH₃)₂ + 2 HF. It starts from a rebuilt surface, 0.24 eV below the prepared one in r²SCAN+rVV10, in which the Hf atom has moved 2.1 Å and has 6 F and 1 O as neighbours. Its own record lists a doubt.", "r²SCAN+rVV10": 7.89, "HSE06-D3(BJ)": 7.09, "rev-vdW-DF2": 6.82, "ωB97M-V": 7.84}, {"member": "3", "note": "[surface] + 3 CH₄ → [vacancy] + HfF(CH₃)₃ + 3 HF. It starts from a rebuilt surface, 0.24 eV below the prepared one in r²SCAN+rVV10, in which the Hf atom has moved 2.1 Å and has 6 F and 1 O as neighbours. Its own record lists a doubt.", "r²SCAN+rVV10": 10.43, "HSE06-D3(BJ)": 9.5, "rev-vdW-DF2": 9.3, "RPBE": 7.23, "ωB97M-V": 10.31}, {"member": "4", "note": "[surface] + 4 CH₄ → [vacancy] + Hf(CH₃)₄ + 4 HF. It starts from a rebuilt surface, 0.24 eV below the prepared one in r²SCAN+rVV10, in which the Hf atom has moved 2.1 Å and has 6 F and 1 O as neighbours. Its own record lists a doubt.", "r²SCAN+rVV10": 13.05, "HSE06-D3(BJ)": 11.99, "rev-vdW-DF2": 11.87, "RPBE": 9.78, "ωB97M-V": 12.87}]}, {"quantity": "the energy to take up the last ligand from another reagent, in eV", "methods_and_checks": ["A model of a step in thermal atomic layer etching. Materials and reagents are varied systematically, so this pair needn't be a known or workable etch. Each value is the energy of its equation's right side less the left, so a large positive one is a very unfavourable step. What isn't in square brackets is a gas. Each gas is the one written molecule, though some would condense or form dimers, as those of Al and Ga do strongly. Plane-wave PAW DFT, with no zero-point terms. Learned potentials proposed the structures, r²SCAN+rVV10 converged them, and any other method is a single point on those. RPBE has no dispersion term, so can put a state that dispersion binds, as it does a large adsorbed molecule, far too high. This sort missed our check against the temperatures at which chlorosilanes and TiCl₄ begin to etch fluoride powders, which tests only an order. Over 17 cases, the energy of an atom's whole removal from one flat face in r²SCAN+rVV10 put 28 of 38 like pairs (74%) in the measured order, where the mark was 75% and chance gives 50%. Those cases rest on seven slabs, and no other ligand or sort of surface was tested. With two or more ligands on the atom, one search alone can miss a far lower form. "], "members": [{"member": "1", "note": "[surface] + Al(CH₃)₃ → [Hf with 1 CH₃] + AlF(CH₃)₂. It starts from a rebuilt surface, 0.24 eV below the prepared one in r²SCAN+rVV10, in which the Hf atom has moved 2.1 Å and has 6 F and 1 O as neighbours. Its own record lists a doubt.", "r²SCAN+rVV10": 0.26, "HSE06-D3(BJ)": 0.25, "rev-vdW-DF2": 0.27, "RPBE": 0.35, "ωB97M-V": 0.24}, {"member": "2", "note": "[Hf with 1 CH₃] + Al(CH₃)₃ → [Hf with 2 CH₃] + AlF(CH₃)₂. It starts from a rebuilt surface, 0.24 eV below the prepared one in r²SCAN+rVV10, in which the Hf atom has moved 2.1 Å and has 6 F and 1 O as neighbours. With 2 CH₃, a form with a ligand on a neighbouring atom may lie lower. With 2 CH₃, 1 of the surface's own F has gone to a new site, and that state's energy includes this, on which the methods can differ much. Its own record lists a doubt.", "r²SCAN+rVV10": 0.33, "HSE06-D3(BJ)": 0.25, "rev-vdW-DF2": 0.27, "RPBE": 0.5, "ωB97M-V": 0.35}, {"member": "3", "note": "[Hf with 2 CH₃] + Al(CH₃)₃ → [Hf with 3 CH₃] + AlF(CH₃)₂. It starts from a rebuilt surface, 0.24 eV below the prepared one in r²SCAN+rVV10, in which the Hf atom has moved 2.1 Å and has 6 F and 1 O as neighbours. With 2 CH₃, a form with a ligand on a neighbouring atom may lie lower. With 2 CH₃, 1 of the surface's own F has gone to a new site, and that state's energy includes this, on which the methods can differ much. With 3 CH₃, a form with a ligand on a neighbouring atom may lie lower. With 3 CH₃, 1 of the surface's own F has gone to a new site, and that state's energy includes this, on which the methods can differ much. Its own record lists a doubt.", "r²SCAN+rVV10": 0.41, "HSE06-D3(BJ)": 0.33, "rev-vdW-DF2": 0.35, "ωB97M-V": 0.37}, {"member": "4", "note": "[Hf with 3 CH₃] + Al(CH₃)₃ → [Hf with 4 CH₃] + AlF(CH₃)₂. It starts from a rebuilt surface, 0.24 eV below the prepared one in r²SCAN+rVV10, in which the Hf atom has moved 2.1 Å and has 6 F and 1 O as neighbours. With 3 CH₃, a form with a ligand on a neighbouring atom may lie lower. With 3 CH₃, 1 of the surface's own F has gone to a new site, and that state's energy includes this, on which the methods can differ much. With 4 CH₃, a form with a ligand on a neighbouring atom may lie lower. With 4 CH₃, 1 of the surface's own F has gone to a new site, and that state's energy includes this, on which the methods can differ much. With 4 CH₃, a ligand is mainly bonded to a neighbouring Hf atom. Its own record lists a doubt.", "r²SCAN+rVV10": 0.81, "HSE06-D3(BJ)": 0.73, "rev-vdW-DF2": 0.73, "RPBE": 0.8, "ωB97M-V": 0.78}]}, {"quantity": "the energy of the whole removal from this site by that reagent, in eV", "methods_and_checks": ["A model of a step in thermal atomic layer etching. Materials and reagents are varied systematically, so this pair needn't be a known or workable etch. Each value is the energy of its equation's right side less the left, so a large positive one is a very unfavourable step. What isn't in square brackets is a gas. Each gas is the one written molecule, though some would condense or form dimers, as those of Al and Ga do strongly. Plane-wave PAW DFT, with no zero-point terms. Learned potentials proposed the structures, r²SCAN+rVV10 converged them, and any other method is a single point on those. RPBE has no dispersion term, so can put a state that dispersion binds, as it does a large adsorbed molecule, far too high. This sort missed our check against the temperatures at which chlorosilanes and TiCl₄ begin to etch fluoride powders, which tests only an order. Over 17 cases, the energy of an atom's whole removal from one flat face in r²SCAN+rVV10 put 28 of 38 like pairs (74%) in the measured order, where the mark was 75% and chance gives 50%. Those cases rest on seven slabs, and no other ligand or sort of surface was tested. With two or more ligands on the atom, one search alone can miss a far lower form. "], "members": [{"member": "1", "note": "[surface] + Al(CH₃)₃ → [vacancy] + HfF₃(CH₃) + AlF(CH₃)₂. It starts from a rebuilt surface, 0.24 eV below the prepared one in r²SCAN+rVV10, in which the Hf atom has moved 2.1 Å and has 6 F and 1 O as neighbours. Its own record lists a doubt.", "r²SCAN+rVV10": 3.3, "HSE06-D3(BJ)": 2.75, "rev-vdW-DF2": 2.35, "ωB97M-V": 3.38}, {"member": "2", "note": "[surface] + 2 Al(CH₃)₃ → [vacancy] + HfF₂(CH₃)₂ + 2 AlF(CH₃)₂. It starts from a rebuilt surface, 0.24 eV below the prepared one in r²SCAN+rVV10, in which the Hf atom has moved 2.1 Å and has 6 F and 1 O as neighbours. Its own record lists a doubt.", "r²SCAN+rVV10": 3.55, "HSE06-D3(BJ)": 3.01, "rev-vdW-DF2": 2.61, "ωB97M-V": 3.61}, {"member": "3", "note": "[surface] + 3 Al(CH₃)₃ → [vacancy] + HfF(CH₃)₃ + 3 AlF(CH₃)₂. It starts from a rebuilt surface, 0.24 eV below the prepared one in r²SCAN+rVV10, in which the Hf atom has moved 2.1 Å and has 6 F and 1 O as neighbours. Its own record lists a doubt.", "r²SCAN+rVV10": 3.92, "HSE06-D3(BJ)": 3.38, "rev-vdW-DF2": 2.99, "ωB97M-V": 3.97}, {"member": "4", "note": "[surface] + 4 Al(CH₃)₃ → [vacancy] + Hf(CH₃)₄ + 4 AlF(CH₃)₂. It starts from a rebuilt surface, 0.24 eV below the prepared one in r²SCAN+rVV10, in which the Hf atom has moved 2.1 Å and has 6 F and 1 O as neighbours. Its own record lists a doubt.", "r²SCAN+rVV10": 4.36, "HSE06-D3(BJ)": 3.83, "rev-vdW-DF2": 3.46, "ωB97M-V": 4.41}]}]}